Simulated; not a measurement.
{"formula": "Al7BN8", "space_group": "Cm", "property": "self-trapping of a carrier as a small polaron", "of": {"carrier": "hole"}, "method": {"name": "r²SCAN supercell at one k-point, searched from several distortions in PBEsol, with the carrier's self-interaction avoided by taking its energy from an orbital of the distorted, neutral cell and its forces from a run with a twentieth of it, and corrected for the cell's size", "program": "VASP 6.6.1, with our DFT code for the permittivities, and pydefect 0.10.1 for the correction", "known_error": "In 34 cases in oxides and halides, of which only three were free holes, it agreed with measurement on whether a carrier traps itself."}, "notes": ["Only a few of the crystal's bonds and sites were distorted, so a trap elsewhere isn't ruled out.", "The remaining notes are on the crystal's structure and ground state.", "The gap in r²SCAN is typically 20 to 30% too narrow, by our tests."], "caution": "Some of these results are doubtful; see the notes after them.", "values": {"trapping_energy_eV": 0.0}, "structure": {"cell": {"a": 9.765, "b": 6.091, "c": 7.182, "beta": 132.7}, "sites": [["Al", "2a", 0, 0, 0], ["Al", "2a", 0.0951, 0, 0.6771], ["Al", "2a", 0.5158, 0, 0.004], ["Al", "4b", 0.2637, 0.2519, 0.5113], ["Al", "4b", 0.3422, 0.2446, 0.1726], ["B", "2a", 0.5887, 0, 0.6741], ["N", "2a", 0.3235, 0, 0.0039], ["N", "2a", 0.4203, 0, 0.6709], ["N", "2a", 0.7938, 0, 0.9766], ["N", "2a", 0.9055, 0, 0.6749], ["N", "4b", 0.0727, 0.2707, 0.5221], ["N", "4b", 0.1504, 0.2458, 0.1743]], "relaxed_in": "r²SCAN", "starting_structure": "an ordered model of a disordered alloy, made by putting other elements into a structure from the Materials Project or the Crystallography Open Database and relaxing it with the learned potential PET-OMat"}, "ground_state": {"method": "r²SCAN", "program": "our DFT code", "energy_above_hull_meV_per_atom": 136, "magnetic_order": "none"}, "notes_on_the_results": {"notes": ["The supercell has 96 atoms, and its images lie 9.8 Å apart. In that cell, at one mean-value k-point, away from Γ, VASP relaxed three starting distortions with PBEsol, and then with r²SCAN the two lowest that stayed localised. In r²SCAN, at that k-point, the undistorted cell's highest filled orbital is 94% on N, counting only what lies within spheres about the atoms.", "No self-trapped hole was found. Held on and around one N (one with 4 Al neighbours), it costs 0.07 eV more than a free hole at the valence-band top, and is on the verge of spreading out. So the trapping energy is given as 0, though that cost is within this method's error. A large polaron, wider than the cell, isn't ruled out.", "A starting distortion around a single atom was calculated for N, and for no other element. A lower state may have been missed, since the starting structures covered three of the six sites of N."]}, "run_times": {"this_property": ["Our DFT code, r²SCAN single point (16 atoms, 4×4×4 k-mesh): 10 s on 4 vCPUs (AMD EPYC).", "Our DFT code, r²SCAN DFPT Γ-point phonons, permittivity and Born charges with their ground state (16 atoms, 4×4×4 k-mesh, further k-points of its own for the field's response): 24 s on 16 vCPUs (AMD EPYC).", "pydefect, finite-size charge corrections, 5 runs: 2 to 4 s each on 4 vCPUs, summing to 15 s."]}}